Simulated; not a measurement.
{"formula": "Ca3LaZn8", "space_group": "P3m1", "property": "optical response and colour of a metal", "method": {"name": "r²SCAN", "program": "dft", "known_error": "In our tests on 21 metals, its reflectance near 633 nm missed the measured one by 4 percentage points in the median, but by 19 to 28 in copper, TiN and AuAl₂, and in an earlier test by 38 in VN."}, "notes": ["The spectrum is that of independent particles, without local fields or spin–orbit coupling. The free electrons' damping isn't calculated, but taken as 0.1 eV. The transitions between bands are smeared by 0.1 eV, and their lifetimes, which would smooth peaks and dips, are left out.", "A reflectance is a flat surface's at normal incidence, and the colour is that of its mirror reflection in daylight. They and ε are means over polarisations. The film is free-standing and has that mean ε, and the sunlight is AM1.5G. The sphere is far smaller than the wavelength, and a value for a range is a mean over photon energy.", "r²SCAN misplaces the f levels of La, so the transitions from or to them are unreliable.", "The lowest plasmon is taken as the first energy at which ε₁ rises through zero with an ε₂ under 2, or under 5 if that zero is sharp. The strongest peak of energy loss can lie far higher. Over 8 eV ε₁ often grazes zero, so the plasmon can be many eV wide, and another zero could have counted. Its energy hasn't been tested against measurement."], "structure": {"cell": {"a": 5.604, "c": 8.773}, "sites": [["Ca", "1a", 0, 0, 0], ["Ca", "1a", 0, 0, 0.384], ["Ca", "1b", "1/3", "2/3", 0.4952], ["La", "1b", "1/3", "2/3", 0.8864], ["Zn", "1c", "2/3", "1/3", 0.4424], ["Zn", "1c", "2/3", "1/3", 0.9391], ["Zn", "3d", 0.505, 0.495, 0.1939], ["Zn", "3d", 0.8309, 0.1691, 0.6892]], "relaxed_in": "r²SCAN", "starting_structure": "a calculated one from the Alexandria database"}, "values": {"unscreened_plasma_energy_of_free_electrons_eV": 3.67, "least_unscreened_plasma_energy_over_polarisations_eV": 2.67, "polarisation_of_plasmon_and_onset": "across c", "lowest_plasmon_eV": 11.46, "interband_onset_eV": null, "reflectance_percent": {"450 nm": 67, "550 nm": 67, "633 nm": 70, "650 nm": 70}, "permittivity_at_633_nm": {"ε1": -13, "ε2": 19}, "interband_ε2": {"0.5 eV": 77, "0.75 eV": 51, "1 eV": 47, "1.25 eV": 40, "1.5 eV": 34, "2 eV": 18, "3 eV": 7.0, "5 eV": 6.0}, "plasmonic_quality_−ε1/ε2_at_633_nm": 0.68, "colour_CIELAB": {"L*": 86, "a*": 1, "b*": 0, "C*": 1}, "sunlight_absorbed_by_an_opaque_piece_percent": 32, "daylight_through_a_10_nm_film_percent": 23, "width_of_hyperbolic_range_eV": 0.0, "absorption_of_a_small_sphere_in_water_um2_per_um3": {"400 to 700 nm": 18, "700 to 1350 nm": 3.7}, "mean_interband_ε2_from_800_to_2500_nm": 46}, "ground_state": {"method": "r²SCAN", "program": "dft", "energy_above_hull_meV_per_atom": 37, "magnetic_order": "none"}, "notes_on_the_results": {"notes": ["The free electrons' plasma energy is 3.67 eV (4.1 across c and 2.7 along c). The plasmon is given for light polarised across c, where the crystal conducts best. With the transitions between bands, the lowest plasmon lies at 11.46 eV, where that polarisation's ε₁ rises through zero and ε₂, with the free electrons' part, is 0.51.", "For light polarised across c, the ε₂ of the transitions between bands is already over 1 at 0.3 eV, the lowest energy that is looked at, so no onset is given. A clear window, in which it stays under 1 just above the plasmon, is looked for only where the plasmon lies under 5 eV.", "At 633 nm, depending on the polarisation, it reflects 72% across c and 64% along c, a contrast of 8 points.", "The absorption of a small sphere of it in water has no strong, clear peak between 0.5 and 5 eV, but rises to 87 μm² per μm³ by 5 eV. The sphere's plasmon needs ε₁ near −3.5 and a small ε₂."]}, "run_times": {"this_property": ["r²SCAN single point with independent-particle optics (12 atoms, 288 k-points, 168 bands, k·p interpolation between the k-points): 2.1 min on 4 vCPUs (AMD EPYC)."]}}